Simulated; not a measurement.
{"material": "amorphous Sb₁₃Te₇₆Se₁₁", "family": "selector and phase-change alloys", "design": {"base": "Te", "second": "Se", "second_percent": 11, "third": "Sb", "third_percent": 13, "fourth": null, "fourth_percent": 0}, "nominal_atomic_percent": {"Sb": 13.0, "Se": 11.0, "Te": 76.0}, "method": "One cell of this glass, which learned potentials quenched from the melt and DFT then relaxed. One cell's values scatter about the glass's. The melts were cooled under a load, which was chosen to bring six trial glasses near their measured densities. So fast a quench leaves more disorder than a real glass has, and the composition may really crystallise or unmix. VASP then calculated the cells in r²SCAN+rVV10 at one k-point, without spin. A cell counts as relaxed if no force is over 0.15 eV/Å. A learned potential proposes how the ions follow a strain or a field, and directions in which it slides are pinned. That can leave one cell's modulus a fifth too high. The moduli are Voigt's averages, an upper bound. Neighbours are counted within 0.4 Å of the sum of their covalent radii but not across four-membered rings, and their means are over the atoms. The mean bond length averages each kind of bond's median. The formation energy is from the elements' crystals and molecules, whose runs had their own cutoff and k-meshes, with no correction. The electrons' responses are plain r²SCAN's. The spectrum is of independent electrons on a finer mesh, with the empty bands raised by HSE06's shift. Tauc's line is fitted where α is 100,000 to 400,000 per cm. The index is at 1550 nm, from that spectrum alone. The index leaves out the defects' absorption, below the Tauc gap or under 0.25 eV in r²SCAN. A nearly gapless cell's index can be a fifth from the others'.", "check_against_measurements": {"summary": "Against measurements on chalcogenide films and glasses, this method's mean error, and its root-mean-square error in a change, were: density 3% low and 4% (32 cases, and 1 with no value); Young's modulus 14% low and 20% (32 cases); index 7% high and 11% (18 cases); dielectric constant κ 4% high and 24% (8 cases, and 2 with no value); Tauc gap 22% low and 29% (27 cases). Over amorphous materials of all sorts, they were 1% high and 2% for 50 bond lengths, and 1% high and 13% for 53 coordination numbers. Between like materials the Tauc gap did no better than predicting no change. There were too few cases to judge dielectric constant κ. No formation energy or thermal conductivity was compared.", "properties": {"density": {"bar": "met", "least_change_taken_as_resolved": "10%"}, "Young's modulus": {"bar": "missed, with an error in a change of 20%, against a bar of 13% and 44% for predicting no change", "least_change_taken_as_resolved": "22%"}, "refractive index": {"bar": "missed, with an error in a change of 11%, against a bar of 3.5% and 22% for predicting no change", "least_change_taken_as_resolved": "13%"}, "mean bond length": {"bar": "missed, with an error in a change of 2.7% among films, against a bar of 2% and 22% for predicting no change", "least_change_taken_as_resolved": "4%"}, "mean coordination number": {"bar": "missed, with an error in a change of 13% (15% among films), against a bar of 10% and 69% for predicting no change", "least_change_taken_as_resolved": "17%"}}, "failed": {"Tauc gap, between like materials": "an error in a change of 29%, against a bar of 9% and 24% for predicting no change"}}, "atoms_in_the_cell": {"Sb": 14, "Se": 11, "Te": 78}, "density_g_per_cm3": 5.74, "youngs_modulus_gpa": 20.433, "mean_coordination": 2.408, "mean_bond_length_angstrom": 2.832, "formation_energy_ev_per_atom": 0.056, "bulk_modulus_gpa": 16.089, "shear_modulus_gpa": 7.93, "failures": [], "structure_from_the_learned_potential": {"cubic_cell_side_angstrom": 15.096, "positions_angstrom": {"Sb": [[8.376, 9.013, 3.077], [0.038, 1.049, 1.151], [14.086, 9.332, 11.381], [10.678, 6.277, 2.029], [13.286, 13.788, 11.136], [10.615, 7.982, 9.772], [3.301, 10.784, 1.304], [13.997, 5.796, 8.311], [6.331, 4.904, 2.683], [4.839, 1.991, 0.224], [6.468, 5.849, 9.261], [14.691, 11.188, 8.364], [9.982, 5.291, 6.699], [3.802, 7.005, 0.937]], "Se": [[8.239, 6.974, 1.384], [4.738, 6.82, 3.447], [5.545, 5.185, 0.204], [1.715, 2.497, 14.885], [10.918, 8.463, 3.388], [5.382, 9.143, 0.85], [5.816, 10.468, 5.52], [2.07, 9.154, 2.894], [0.483, 8.771, 9.222], [7.948, 6.638, 5.544], [12.221, 10.408, 9.905]], "Te": [[6.271, 10.002, 9.994], [11.401, 2.506, 1.781], [0.671, 12.534, 2.119], [7.033, 13.104, 2.448], [13.61, 14.274, 8.231], [14.051, 14.948, 4.888], [6.705, 0.394, 4.016], [5.967, 13.42, 13.412], [3.562, 3.934, 11.984], [3.444, 9.33, 9.531], [8.1, 2.67, 6.397], [1.121, 2.994, 6.041], [10.542, 1.043, 6.163], [0.385, 4.081, 12.429], [14.764, 6.101, 1.29], [7.268, 10.129, 13.784], [9.58, 13.536, 13.565], [9.445, 4.63, 13.488], [4.273, 2.709, 2.989], [9.677, 14.175, 10.69], [2.298, 12.3, 7.744], [6.63, 7.353, 11.737], [9.532, 10.942, 12.271], [12.244, 4.204, 13.398], [12.438, 3.394, 7.479], [2.191, 14.95, 2.887], [6.744, 0.934, 8.187], [3.404, 7.84, 6.935], [7.484, 12.24, 6.598], [6.085, 1.093, 12.206], [0.028, 0.607, 12.037], [10.015, 13.929, 7.639], [1.395, 9.878, 14.295], [3.644, 10.124, 12.45], [2.414, 5.14, 4.761], [12.534, 13.449, 14.296], [3.661, 12.954, 11.947], [3.392, 1.086, 11.221], [14.023, 10.118, 5.602], [7.171, 8.253, 7.534], [12.43, 10.345, 14.576], [1.21, 14.865, 8.033], [4.09, 14.346, 0.749], [4.431, 12.077, 4.057], [4.965, 0.117, 6.19], [5.77, 4.668, 6.354], [9.53, 1.84, 10.445], [0.838, 6.798, 13.234], [8.766, 10.918, 0.939], [13.965, 2.652, 4.274], [12.252, 2.523, 10.162], [12.878, 13.924, 2.581], [3.695, 6.955, 12.782], [0.207, 3.604, 9.66], [14.44, 9.845, 1.42], [12.584, 1.57, 14.324], [0.442, 13.845, 14.549], [11.615, 7.729, 7.017], [3.796, 3.395, 7.91], [10.315, 15.074, 2.487], [12.787, 6.495, 10.769], [8.819, 1.618, 13.822], [0.341, 11.994, 11.243], [9.634, 10.005, 6.936], [9.27, 5.237, 9.568], [0.592, 7.206, 5.398], [9.88, 4.067, 3.919], [2.007, 10.944, 5.088], [9.397, 12.281, 3.79], [9.804, 7.512, 12.998], [6.083, 12.676, 8.987], [3.195, 5.919, 8.996], [1.904, 4.135, 1.942], [13.663, 5.864, 3.811], [7.554, 1.931, 1.172], [11.77, 11.754, 5.902], [12.202, 7.471, 14.492], [6.357, 4.02, 11.709]]}}, "structure_relaxed_by_dft": {"cubic_cell_side_angstrom": 15.36, "positions_angstrom": {"Sb": [[8.544, 9.304, 2.944], [0.271, 0.952, 1.119], [14.357, 9.41, 11.452], [10.953, 6.723, 1.903], [13.692, 13.954, 11.112], [10.841, 8.121, 9.881], [3.359, 10.828, 1.297], [14.106, 5.878, 8.537], [6.315, 4.877, 2.74], [4.937, 1.953, 0.367], [6.568, 6.101, 9.663], [14.816, 11.129, 8.22], [10.116, 5.397, 6.974], [3.881, 7.043, 1.027]], "Se": [[8.453, 7.264, 1.34], [4.824, 6.869, 3.527], [5.681, 5.299, 0.246], [1.883, 2.599, 15.224], [11.067, 8.84, 3.396], [5.427, 9.269, 0.927], [5.951, 10.504, 5.65], [1.995, 9.208, 2.787], [0.338, 8.813, 9.234], [8.113, 6.789, 5.812], [12.362, 10.469, 10.194]], "Te": [[6.339, 10.162, 10.201], [11.75, 2.881, 2.998], [0.451, 12.531, 1.783], [7.317, 13.228, 2.454], [14.029, 14.722, 8.366], [14.693, 15.12, 4.898], [6.875, 0.201, 4.076], [5.8, 13.64, 13.32], [3.668, 4.22, 12.223], [3.634, 9.341, 9.654], [8.109, 2.826, 6.444], [1.473, 2.96, 6.259], [10.848, 0.968, 6.002], [0.406, 4.132, 12.696], [15.072, 6.206, 1.214], [7.316, 10.477, 14.097], [9.279, 14.37, 13.72], [9.844, 4.848, 14.538], [4.33, 2.726, 3.066], [9.59, 14.59, 10.95], [2.206, 12.193, 7.716], [6.657, 7.558, 12.13], [9.518, 10.652, 12.316], [12.398, 3.972, 13.827], [12.616, 3.435, 7.734], [2.271, 15.083, 2.817], [6.937, 0.944, 8.127], [3.676, 7.844, 7.243], [7.556, 12.34, 6.662], [5.932, 0.942, 12.294], [15.346, 0.615, 12.159], [10.273, 14.178, 7.596], [1.683, 9.977, 14.371], [3.954, 10.448, 12.759], [2.493, 5.232, 4.936], [12.046, 14.418, 14.305], [3.508, 13.222, 11.805], [3.647, 0.712, 10.783], [14.249, 10.093, 5.605], [7.409, 8.516, 7.808], [12.721, 10.687, 14.801], [1.385, 14.891, 8.087], [4.212, 14.571, 0.843], [4.474, 12.051, 4.196], [5.078, 0.153, 6.194], [6.009, 4.875, 6.595], [9.63, 2.008, 10.523], [0.873, 6.805, 13.523], [9.046, 11.205, 0.805], [14.508, 2.575, 4.449], [12.444, 2.465, 10.328], [13.425, 14.011, 2.696], [3.748, 6.967, 13.049], [0.214, 3.769, 9.926], [14.803, 9.892, 1.338], [12.346, 1.656, 0.026], [0.321, 14.238, 14.452], [11.792, 7.807, 7.112], [4.008, 3.447, 8.082], [10.594, 15.211, 3.386], [12.894, 6.491, 11.01], [8.816, 2.206, 14.075], [0.418, 12.048, 11.248], [9.763, 10.264, 7.119], [9.384, 5.355, 9.846], [0.466, 7.207, 5.363], [9.894, 4.684, 3.927], [1.993, 11.056, 5.053], [9.713, 12.595, 3.956], [9.812, 7.951, 12.898], [6.159, 12.803, 9.058], [3.31, 5.887, 9.298], [1.951, 4.254, 2.027], [13.932, 5.894, 3.773], [7.714, 1.893, 1.243], [12.06, 12.07, 6.3], [12.256, 7.975, 14.626], [6.364, 3.956, 11.641]]}}, "run_times": ["melt and quench on a learned NEP in LAMMPS, and an anneal on PET-MAD-S 1.6, 6 runs (97 to 103 atoms): 880 to 1,132 s each on 4 vCPUs (AMD EPYC).", "r²SCAN+rVV10 relaxation in VASP, 6 runs (97 to 103 atoms): 2,040 to 3,547 s each on 16 vCPUs (AMD EPYC, Intel Xeon).", "a step, with no result, 3 runs: 80 to 167 s each on 16 vCPUs (AMD EPYC, Intel Xeon).", "r²SCAN+rVV10 elastic constants in VASP, 5 runs (97 to 103 atoms): 1,255 to 3,014 s each on 16 vCPUs (AMD EPYC, Intel Xeon).", "HSE06 levels in VASP, 3 runs (97 to 103 atoms): 178 to 262 s each on 16 vCPUs (AMD EPYC, Intel Xeon).", "r²SCAN optical spectrum in VASP, 3 runs (97 to 103 atoms): 468 to 1,644 s each on 16 vCPUs (AMD EPYC, Intel Xeon)."]}